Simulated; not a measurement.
{"formula": "InSb2Se", "space_group": "P2_1/m", "property": "optical response and colour of a metal", "method": {"name": "r²SCAN+rVV10", "program": "dft", "known_error": "In our tests on 21 metals, its reflectance near 633 nm missed the measured one by 4 percentage points in the median, but by 19 to 28 in copper, TiN and AuAl₂, and in an earlier test by 38 in VN."}, "notes": ["The spectrum is that of independent particles, without local fields or spin–orbit coupling. The free electrons' damping isn't calculated, but taken as 0.1 eV. The transitions between bands are smeared by 0.1 eV, and their lifetimes, which would smooth peaks and dips, are left out.", "A reflectance is a flat surface's at normal incidence, and the colour is that of its mirror reflection in daylight. They and ε are means over polarisations. The film is free-standing and has that mean ε, and the sunlight is AM1.5G. The sphere is far smaller than the wavelength, and a value for a range is a mean over photon energy. The dip is the lowest clear local minimum from 390 to 750 nm, and its place is only rough.", "The lowest plasmon is taken as the first energy at which ε₁ rises through zero with an ε₂ under 2, or under 5 if that zero is sharp. The strongest peak of energy loss can lie far higher. Over 8 eV ε₁ often grazes zero, so the plasmon can be many eV wide, and another zero could have counted. Its energy hasn't been tested against measurement."], "values": {"unscreened_plasma_energy_of_free_electrons_eV": 3.19, "least_unscreened_plasma_energy_over_polarisations_eV": 1.13, "polarisation_of_plasmon_and_onset": "in the direction in which the crystal conducts best", "lowest_plasmon_eV": 15.25, "interband_onset_eV": null, "reflectance_percent": {"450 nm": 58, "550 nm": 54, "633 nm": 53, "650 nm": 53}, "permittivity_at_633_nm": {"ε1": 7.1, "ε2": 24}, "dip_in_reflectance": {"wavelength_nm": 610, "reflectance_percent": 53}, "interband_ε2": {"0.5 eV": 18, "0.75 eV": 24, "1 eV": 16, "1.25 eV": 16, "1.5 eV": 26, "2 eV": 24, "3 eV": 16, "5 eV": 6.5}, "colour_CIELAB": {"L*": 79, "a*": -1, "b*": -3, "C*": 3}, "sunlight_absorbed_by_an_opaque_piece_percent": 44, "daylight_through_a_10_nm_film_percent": 17, "width_of_hyperbolic_range_eV": 0.16, "absorption_of_a_small_sphere_in_water_um2_per_um3": {"400 to 700 nm": 12, "700 to 1350 nm": 4.2}, "mean_interband_ε2_from_800_to_2500_nm": 21}, "structure": {"cell": {"a": 6.293, "b": 4.081, "c": 9.205, "beta": 104.88}, "sites": [["In", "2e", 0.1354, 0.25, 0.3777], ["Sb", "2e", 0.4638, 0.25, 0.8871], ["Sb", "2e", 0.9169, 0.25, 0.8773], ["Se", "2e", 0.7203, 0.25, 0.4277]], "relaxed_in": "r²SCAN+rVV10", "starting_structure": "a calculated one from the Alexandria database"}, "ground_state": {"method": "r²SCAN+rVV10", "program": "dft", "energy_above_hull_meV_per_atom": 71, "magnetic_order": "none"}, "notes_on_the_results": {"notes": ["The free electrons' plasma energy is 3.19 eV (4.9 along b, 2.4 perpendicular to the ab plane and 1.1 along a). The plasmon is given for light polarised in the direction in which the crystal conducts best. That polarisation's ε₁ first rises through zero at 1.56 eV, but with an ε₂ of 15 that is too damped to count as a plasmon. The lowest zero that is sharp, or has little loss, is the plasmon at 15.25 eV.", "Up to 8 eV, the mean ε₂ of the transitions between bands has local peaks of 28 at 0.7 eV and 29 at 1.6 eV. For light polarised in the direction in which the crystal conducts best, the ε₂ of the transitions between bands is already over 1 at 0.3 eV, the lowest energy that is looked at, so no onset is given. A clear window, in which it stays under 1 just above the plasmon, is looked for only where the plasmon lies under 5 eV.", "At 633 nm, by axis, ε is 1.5 + 34i along a, 3.1 + 14i along b and 17 + 25i perpendicular to the ab plane. Depending on the polarisation, the reflectance runs from 44 to 61%, a contrast of 17 points.", "The absorption of a small sphere of it in water has no strong, clear peak between 0.5 and 5 eV, but rises to 82 μm² per μm³ by 5 eV. The sphere's plasmon needs ε₁ near −3.5 and a small ε₂.", "From 0.3 eV, the lowest energy that is looked at, to 0.46 eV the crystal is hyperbolic: ε₁ is negative for one polarisation and positive for another, and in both larger in size than ε₂. The loss matters least at 0.31 eV, where ε is −172 + 76i along b and 19 + 4.5i at 5° from a. Its upper end is set by the negative ε₁, and just beyond it ε is −42 + 43i along b."]}, "run_times": {"this_property": ["r²SCAN+rVV10 single point with independent-particle optics (8 atoms, 280 k-points, 140-point k-mesh for the optics, 123 bands, k·p interpolation between the k-points): 36 s on 16 vCPUs (AMD EPYC)."]}}